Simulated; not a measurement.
{"formula": "La2NBr2F", "space_group": "Ibam", "property": "point defect", "of": {"defect": "Br on F's site"}, "method": {"name": "HSE06 supercell at one k-point, with the atoms held where r²SCAN left them after a search in PBEsol, and corrected for its size", "program": "VASP 6.6.1, with our DFT code for the band gap and the permittivities, and pydefect 0.10.1 for the correction"}, "notes": ["Charges from +2 to −2 were calculated, in a supercell of 60 atoms whose images lie 12.0 Å apart. There, at one mean-value k-point, away from Γ, VASP relaxed 15 defect structures with PBEsol, and then, with r²SCAN, the best at each charge that the defect held. A relaxation stops, often at its first step in the second functional, once it is predicted to gain under 4 meV more in the first or 8 meV in the second, and that gain is counted. One that runs out of steps may have up to 50 meV left. The size correction (after Kumagai and Oba) uses a static permittivity of 12.2 to 18.1 by axis.", "An electron that might trap itself beside it wasn't sought. Only the nearest neighbours are listed, so longer bonds may be left out.", "The remaining notes are on the crystal's structure and ground state.", "The gap of a halide in r²SCAN is typically 25 to 35% too narrow, by our tests."], "caution": "Some of these results are doubtful; see the notes after them.", "structure": {"cell": {"a": 6.016, "b": 14.862, "c": 5.983}, "sites": [["La", "8j", 0.2154, 0.0838, 0], ["N", "4a", 0, 0, 0.25], ["Br", "8j", 0.2323, 0.3193, 0], ["F", "4b", 0.5, 0, 0.25]], "relaxed_in": "r²SCAN", "starting_structure": "a calculated one, made by putting other elements into a structure from the Materials Project or the Crystallography Open Database and relaxing it with the learned potential PET-OMat"}, "values": {"host_band_gap_eV": 3.76, "stable_charges": null, "transition_levels": [{"charges": "+1/0", "above_valence_band_eV": null, "below_conduction_band_eV": null}]}, "ground_state": {"method": "r²SCAN", "program": "our DFT code", "energy_above_hull_meV_per_atom": 0, "magnetic_order": "none"}, "notes_on_the_results": {"notes": ["VASP then ran HSE06 on two of the defect's structures and on the perfect cell, with the atoms held. Those are the states that were stable in r²SCAN or might become so, and the hybrid hasn't tested any other charge. The valence-band top is the perfect cell's highest level, moved by r²SCAN's step from its k-point to the true top, and the gap of 3.8 eV is HSE06's by our DFT code.", "The study in r²SCAN has these doubts. A hole traps itself beside it by 0.66 eV, and in the perfect crystal by 0.53 eV, so the defect hardly binds it, and the energy and levels at a charge of +1 aren't counted. The hybrid ran only on its structures, so a level beside a charge of +1 isn't settled here either.", "As the Fermi level rises through the gap, the defect's charge seems to go from +1 to 0. (+1/0) isn't settled, and came out 0.52 eV above the valence-band top and 3.25 eV below the conduction-band bottom. No negative state was found to be stable in the gap.", "Counting from the valence-band top, the study from r²SCAN's energies, in the same gap, has (+1/0) at 0.66 eV. That study's energy at a charge of +1 isn't plain r²SCAN's, whose self-interaction tends to spread a carrier. The trapped hole's energy is taken from its orbital, as calculated in the same structure without that carrier. Not all of that study's levels are settled.", "At a charge of 0, it has 4 La at 2.85 Å, 2 F at 3.10 Å, 2 N at 3.12 Å and 4 Br at 3.46 Å, where F had 4 La at 2.59 Å, 2 F at 2.99 Å, 2 N at 3.01 Å and 4 Br at 3.38 Å. At a charge of +1, with one unpaired electron and 76% of the atoms' spin on one N, it has 4 La at 2.87 to 2.91 Å, 2 N at 2.89 to 3.18 Å, 2 F at 3.10 Å and 2 Br at 3.43 Å, where F had 4 La at 2.59 Å, 2 F at 2.99 Å, 2 N at 3.01 Å and 2 Br at 3.38 Å.", "With self-interaction taken out, the study in r²SCAN traps a hole 0.66 eV from the valence-band top, at a charge of +1. Methods can differ by half an eV or more on such a carrier, even on one structure.", "Much of the conduction-band bottom lies on La, whose 4f levels r²SCAN misplaces, so the defect's levels are less sure than usual.", "HSE06 often makes so wide a gap too narrow, by a few tenths of an eV or, in the widest, by over 2 eV, so levels may lie further from one edge or both than is given, and one just inside the true gap may be missed."], "on_the_method": {"known_error": "This sort of defect wasn't checked systematically, but donors' levels deeper than 0.1 eV were 0.3 eV from measured ones on average, and anion vacancies' 0.5 eV."}}, "run_times": {"this_property": ["Our DFT code, r²SCAN single point (12 atoms, 32 k-points): 9 s on 4 vCPUs (Intel Xeon).", "Our DFT code, HSE06 single point with band energies (12 atoms, 32 k-points, bands at 1 k-point): 82 s on 16 vCPUs (Intel Xeon).", "Our DFT code, r²SCAN single point with band energies (12 atoms, 64 k-points, bands at 4 k-points): 17 s on 4 vCPUs (Intel Xeon).", "Our DFT code, r²SCAN DFPT Γ-point phonons, permittivity and Born charges with their ground state (12 atoms, 32 k-points, further k-points of its own for the field's response): 37 s on 16 vCPUs (Intel Xeon).", "pydefect, finite-size charge corrections, 20 runs: 2 to 5 s each on 4 vCPUs, summing to 53 s.", "Its runs, timed or not, include those on the perfect crystal, and the semilocal search for the defect's structures."]}}